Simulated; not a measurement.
{"formula": "Ba2GaSbO6", "space_group": "Fm-3m", "property": "lattice thermal conductivity", "of": {"temperature_K": 600}, "method": {"name": "the phonons' Boltzmann equation with three-phonon, four-phonon and isotope scattering, and wave-like tunnelling between branches, on forces from r²SCAN", "program": "The DFT code, phono3py 4.13 and FourPhonon 1.3, with our own scripts for the force constants", "known_error": "In our test of r²SCAN near 300 K on 7 crystals with such strongly damped phonons, it was typically a factor of 1.4 from the measured value, and mostly too low."}, "notes": ["The crystal is taken as perfectly ordered, and any mixing of its elements on one kind of site, as in a solid solution, would usually lower the conductivity, and greatly if their masses differ widely.", "The conductivity is a mean over directions, for the perfect lattice as it is at 0 K, whether or not that survives to this temperature.", "The force constants were fitted to the forces in 52 randomly displaced supercells, with Born charges found by perturbation theory with r²SCAN.", "The strongest bonds set the cubic forces' share, which says little of a loosely held atom.", "The carriers' medians are weighted by the heat that each mode carries, and that of the free path needn't be the product of the other two. These medians follow whichever modes still carry the heat, so more scattering can raise them.", "Branches are counted from the lowest at each wavevector.", "The phonons' mesh has 729 wavevectors, and a listed mode's share of the heat is that of all its equivalent wavevectors together. The modes nearest Γ also stand for the longer waves that the mesh misses, so their shares, and those of the lowest frequencies, depend on the mesh.", "Tunnelling between branches is in the conductivity, and is left out of the shares of the heat and of the medians.", "Wavevectors q are in the reciprocal axes of the conventional cell.", "The values leave out spin–orbit coupling.", "The remaining notes are on the crystal's structure and ground state.", "The gap in r²SCAN is typically 20 to 30% too narrow, by our tests."], "caution": "Some of these results are doubtful; see the notes after them.", "structure": {"cell": {"a": 8.059}, "sites": [["Ba", "8c", 0.25, 0.25, 0.25], ["Ga", "4a", 0, 0, 0], ["Sb", "4b", 0.5, 0.5, 0.5], ["O", "24e", 0.2513, 0, 0]], "relaxed_in": "r²SCAN", "starting_structure": "a calculated one from the Alexandria database"}, "values": {"conductivity_W_per_m_K": 3.6, "isotopically_pure_conductivity_W_per_m_K": 3.6, "conductivity_in_100_nm_grains_W_per_m_K": 3.0, "frequency_below_which_heat_is_carried_in_100_nm_grains_cm-1": {"50%": 96, "90%": 391}, "percent_of_heat_by_the_lowest_three_branches_in_100_nm_grains": 58, "lattice_thermal_diffusivity_mm2_per_s": 1.2, "isochoric_heat_capacity_MJ_per_m3_K": 3.0, "heat_carriers": {"median_free_path_nm": 8.6, "median_speed_km_per_s": 3.3, "median_lifetime_ps": 3.3, "percent_of_heat_capacity_that_carries_half_the_heat": 1.1}, "frequency_below_which_heat_is_carried_cm-1": {"50%": 83, "90%": 325}, "percent_of_heat_by_frequency_cm-1": {"0 to 50": 14, "50 to 100": 48, "100 to 150": 8, "150 to 200": 12, "200 to 250": 4, "250 to 300": 4, "300 to 350": 2, "350 to 400": 1, "400 to 450": 2, "450 to 500": 2, "over 500": 4}, "percent_of_heat_by_branch": {"1": 17, "2": 22, "3": 27, "4": 1, "5": 1, "6": 2, "7 to 30": 31}, "modes_that_carry_the_most_heat": [{"branch": 3, "at": "q = (1/9, 1/9, 1/9)", "equivalent_wavevectors": 8, "frequency_cm-1": 53, "speed_km_per_s": 6.4, "lifetime_ps": 15, "percent_of_heat": 12.6}, {"branch": 1, "at": "q = (2/9, 0, 0)", "equivalent_wavevectors": 6, "frequency_cm-1": 38, "speed_km_per_s": 3.9, "lifetime_ps": 22, "percent_of_heat": 4.8}, {"branch": 2, "at": "q = (2/9, 0, 0)", "equivalent_wavevectors": 6, "frequency_cm-1": 38, "speed_km_per_s": 3.9, "lifetime_ps": 22, "percent_of_heat": 4.8}, {"branch": 3, "at": "q = (1/3, 1/9, 1/9)", "equivalent_wavevectors": 24, "frequency_cm-1": 91, "speed_km_per_s": 5.3, "lifetime_ps": 3.6, "percent_of_heat": 4.4}, {"branch": 3, "at": "q = (2/9, 2/9, 0)", "equivalent_wavevectors": 12, "frequency_cm-1": 81, "speed_km_per_s": 5.7, "lifetime_ps": 5.0, "percent_of_heat": 3.8}, {"branch": 2, "at": "q = (2/9, 2/9, 0)", "equivalent_wavevectors": 12, "frequency_cm-1": 52, "speed_km_per_s": 3.7, "lifetime_ps": 11, "percent_of_heat": 3.7}, {"branch": 2, "at": "q = (1/3, 1/9, 1/9)", "equivalent_wavevectors": 24, "frequency_cm-1": 57, "speed_km_per_s": 3.4, "lifetime_ps": 5.7, "percent_of_heat": 2.9}, {"branch": 2, "at": "q = (1/9, 1/9, 1/9)", "equivalent_wavevectors": 8, "frequency_cm-1": 26, "speed_km_per_s": 3.2, "lifetime_ps": 9.1, "percent_of_heat": 1.9}], "heat_capacity_weighted_anharmonic_linewidth_percent_of_frequency": 5.1, "cubic_forces_at_classical_thermal_displacements_percent_of_harmonic": 23, "four_phonon_percent_of_heat_carrying_phonons_scattering": 12, "tunnelling_percent_of_conductivity": 14}, "ground_state": {"method": "r²SCAN", "program": "dft", "energy_above_hull_meV_per_atom": 0, "magnetic_order": "none"}, "notes_on_the_results": {"notes": ["The conductivity would be 13% higher without four-phonon scattering, and 1% higher in the relaxation-time approximation.", "Our own correction for the longest sound waves, which phono3py's mesh samples poorly, gives 12% of the conductivity.", "The grains' walls are taken to scatter every phonon. The conductivity in grains includes 0.51 W/(m K) of tunnelling, which was calculated again with the walls' scattering added to the modes' widths.", "Tunnelling isn't calculated again for the mean values without four-phonon scattering and with one isotope of each element, but is held at 0.51 W/(m K).", "By the fitted force constants, the lowest optical mode at Γ is 135 cm⁻¹, with 100% of its kinetic energy on Ba; and the lowest mode of the waves that double the cell, at L, is 95 cm⁻¹, moving the atoms mostly across the wavevector, with 70% of its kinetic energy on Ba, 19% on Sb and 11% on O. A mode can be low because its atoms are heavy, so these shares needn't show which atom is held most loosely.", "At 600 K its phonons are strongly damped. Heat then also shifts their frequencies, which is left out, and can change the value by a third or more.", "A separate calculation of its harmonic spectrum, by frozen waves, found no imaginary mode at its own wavevectors."]}, "run_times": {"this_property": ["Drawing of randomly displaced supercells: 1 s on 4 vCPUs (AMD EPYC).", "r²SCAN single point, 24 runs: from 6 s (50 atoms, 9 k-points) to 12 s (50 atoms, 16 k-points) on 16 vCPUs (AMD EPYC), summing to 3.7 min.", "r²SCAN single point, 32 runs: from 13 s (30 atoms, 12 k-points) to 25 s (50 atoms, 2×2×2 k-mesh) on 4 vCPUs (AMD EPYC), summing to 10 min.", "r²SCAN DFPT permittivity and Born charges with their ground state (10 atoms, 6×6×6 k-mesh, further k-points of its own for the field's response): 18 s on 16 vCPUs (AMD EPYC).", "phono3py and FourPhonon, phonon Boltzmann transport with three-phonon scattering and randomly sampled four-phonon processes, after a fit of force constants to given forces (10 atoms, 729 three-phonon q-points): 55 s on 16 vCPUs (AMD EPYC).", "Together these used 2.0 vCPU-hours."]}}